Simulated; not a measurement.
{"series": "Substitutes for Zn, and its vacancy, at the perfect screw dislocation (glide set) in ZnTe", "what_changes": "the defect", "about": "These values are gathered from the members' own records, and the series may have further members that aren't given here. A pair of members is compared in the methods that have both. The methods disagree on it if two put it in opposite orders, each by more than any stated margin, and it's otherwise too close to tell if one is within that margin. Signs are counted likewise. A percentage is null where the mean size is within the margin. Agreement between methods doesn't show that they're right.", "quantities": [{"quantity": "the binding energy at the best place found, with the Fermi level at mid-gap unless a note says otherwise, in eV (positive for attraction)", "methods_and_checks": ["Plane-wave PAW DFT, on periodic arrays of dislocations 1 to 4 nm apart. r²SCAN relaxed the structures, and the other methods are single points. This kind of calculation missed its small check against measurements. In Si, r²SCAN binds neutral O 44% and neutral B 90% more strongly than measured, and neutral Au 53% more weakly, though measurements average over sites. A weaker check of sites, mostly against images of nitride alloys, passed with 9 of 10: in eight cases in GaN, AlN and diamond (four from one experiment) r²SCAN puts the solute on the observed side of the core, as its size alone would, and in GaN it picks the dislocation that gathers more Al, but not the one that gathers more Mg. Binding energies in other hosts, and the charge levels, are unchecked."], "members": [{"member": "vacancy", "note": "Its charge is −2 at the core and −2 in the perfect crystal.", "r²SCAN": 0.73, "HSE06": 0.74, "dielectric-dependent r²SCAN hybrid": 0.75}, {"member": "Li", "note": "Its charge is −1 at the core and −1 in the perfect crystal.", "r²SCAN": 0.36, "HSE06": 0.37, "dielectric-dependent r²SCAN hybrid": 0.35}, {"member": "Na", "note": "Its charge is −1 at the core and −1 in the perfect crystal.", "r²SCAN": 0.84, "HSE06": 0.87, "dielectric-dependent r²SCAN hybrid": 0.83}, {"member": "Mg", "r²SCAN": 0.25, "HSE06": 0.26, "dielectric-dependent r²SCAN hybrid": 0.24}, {"member": "Al", "note": "Its charge is +1 at the core and +1 in the perfect crystal. Its record lists doubts.", "r²SCAN": 0.26, "HSE06": 0.27, "dielectric-dependent r²SCAN hybrid": 0.28}, {"member": "Fe", "r²SCAN": 0.16, "HSE06": 0.18, "dielectric-dependent r²SCAN hybrid": 0.18}, {"member": "Cu", "note": "Its charge is −1 at the core and −1 in the perfect crystal.", "r²SCAN": 0.14, "HSE06": 0.16, "dielectric-dependent r²SCAN hybrid": 0.16}, {"member": "Ga", "note": "Its charge is +1 at the core and +1 in the perfect crystal. Its record lists doubts.", "r²SCAN": 0.27, "HSE06": 0.27, "dielectric-dependent r²SCAN hybrid": 0.28}, {"member": "Ag", "note": "Its charge is −1 at the core and −1 in the perfect crystal.", "r²SCAN": 0.33, "HSE06": 0.31, "dielectric-dependent r²SCAN hybrid": 0.31}, {"member": "Cd", "r²SCAN": 0.21, "HSE06": 0.2, "dielectric-dependent r²SCAN hybrid": 0.2}, {"member": "In", "note": "Its charge is +1 at the core and +1 in the perfect crystal.", "r²SCAN": 0.28, "HSE06": 0.27, "dielectric-dependent r²SCAN hybrid": 0.28}, {"member": "Sn", "r²SCAN": 1.54, "HSE06": 1.56, "dielectric-dependent r²SCAN hybrid": 1.58}, {"member": "Te", "note": "Its charge is −2 at the core and 0 in the perfect crystal. Its record lists doubts.", "r²SCAN": 2.28, "HSE06": 2.14, "dielectric-dependent r²SCAN hybrid": 2.31}, {"member": "Hg", "r²SCAN": 0.22, "HSE06": 0.18, "dielectric-dependent r²SCAN hybrid": 0.2}], "agreement": {"margin": 0.03, "all methods": {"on_each_member's_sign": {"agree": 14, "disagree": 0}, "on_each_pair's_order": {"agree": 75, "disagree": 0, "too_close_to_tell": 16}}, "HSE06 against r²SCAN": {"on_each_member's_sign": {"agree": 14, "disagree": 0}, "on_each_pair's_order": {"agree": 78, "disagree": 0, "too_close_to_tell": 13}, "mean_difference": -0.00643, "mean_absolute_difference_as_percent_of_the_mean_size": 4.4, "mean_absolute_difference_in_changes_between_members_as_percent_of_their_mean_size": 6.7}, "dielectric-dependent r²SCAN hybrid against r²SCAN": {"on_each_member's_sign": {"agree": 14, "disagree": 0}, "on_each_pair's_order": {"agree": 76, "disagree": 0, "too_close_to_tell": 15}, "mean_difference": 0.00571, "mean_absolute_difference_as_percent_of_the_mean_size": 3.0, "mean_absolute_difference_in_changes_between_members_as_percent_of_their_mean_size": 3.9}}}]}